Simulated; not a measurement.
{"formula": "Hf2TiC2", "space_group": "Pmmn", "property": "electric field gradients and quadrupole couplings", "method": {"name": "r²SCAN", "program": "dft", "known_error": "In our tests on 74 crystals, none a known magnet or with a U, 83 quadrupole couplings lay typically 10% from the measured ones, but small ones can be far off, and in four salts with nearly degenerate d orbitals Fe's Mössbauer splittings were mostly 1.6 to 3 times too large."}, "notes": ["The gradients are for atoms at rest. Vzz is the tensor's principal value of largest size. A coupling is the size of eQVzz/h, for the isotope's tabulated quadrupole moment Q (Stone, IAEA, INDC(NDS)-0833, 2021). A site's number counts its element's sites in the structure's order.", "Spin–orbit coupling is left out, which can move the gradients at and beside Hf. In our tests it moved some heavy elements' by next to nothing, and Bi's in Bi₂Se₃ by over half.", "The gradients are those of the magnetic state, whose order, uneven filling of the orbitals or slight distortion can give a site a gradient or an asymmetry that the structure's symmetry forbids. Where it makes a site's atoms differ, the largest is given. An NQR line leaves out the hyperfine field of that order, which would split it."], "caution": "The crystal's structure or ground state is in some doubt; see the notes after the results.", "structure": {"origin_choice": 2, "cell": {"a": 3.222, "b": 4.605, "c": 9.459}, "sites": [["Hf", "2a", 0.25, 0.25, 0.0855], ["Hf", "2a", 0.25, 0.25, 0.75], ["Ti", "2a", 0.25, 0.25, 0.4131], ["C", "2b", 0.25, 0.75, 0.0887], ["C", "2b", 0.25, 0.75, 0.7295]], "relaxed_in": "r²SCAN", "starting_structure": "a calculated one from the Alexandria database"}, "values": {"sites": {"Hf1": {"Vzz_1e21_V_per_m2": -2.23, "asymmetry": 0.07, "isotope": "177Hf", "quadrupole_coupling_size_MHz": 182, "highest_NQR_line_MHz": 39.0}, "Hf2": {"Vzz_1e21_V_per_m2": -12.3, "asymmetry": 0.21, "isotope": "177Hf", "quadrupole_coupling_size_MHz": 1000, "highest_NQR_line_MHz": 213}, "Ti": {"Vzz_1e21_V_per_m2": 5.19, "asymmetry": 0.37, "Vzz_axis": "along b", "isotope": "49Ti", "quadrupole_coupling_size_MHz": 31.0, "highest_NQR_line_MHz": 6.56}, "C1": {"Vzz_1e21_V_per_m2": 0.68, "asymmetry": 0.73}, "C2": {"Vzz_1e21_V_per_m2": -0.55, "asymmetry": 0.53}}}, "ground_state": {"method": "r²SCAN", "program": "dft", "energy_above_hull_meV_per_atom": 93, "magnetic_order": "antiferromagnetic", "kind_of_order_is_decided_in_this_method": false}, "notes_on_the_results": {"notes": ["At Hf1, Hf2, C1 and C2, a coarser mesh of k-points may change the gradient by up to a quarter, or by 0.04 × 10²¹ V/m² where it is small.", "The remaining notes are on the crystal's structure and ground state.", "The magnetic order is undecided, since the lowest states are too close to rank with confidence. DFT often gives a metal weak moments that the real one lacks, so this one's may not be real."]}, "run_times": {"this_property": ["r²SCAN single point with electric field gradients, 2 runs (20 atoms, spin-polarised): 54 s (320 k-points) and 58 s (720 k-points) on 16 vCPUs (AMD EPYC)."]}}